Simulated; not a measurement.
{"formula": "NiInGaF6", "space_group": "P312", "property": "electronic permittivity and Born charges", "method": {"name": "HSE06 perturbation theory, with the ions held, on the structure from r²SCAN+U (U = 2.4 eV on Ni), in its magnetic order", "program": "dft", "known_error": "In our tests of HSE06 on 15 magnetic insulators, beside four in which it gave no value or didn't finish, the electronic permittivity was typically 6% from the measured one, and no crystal's mean error was much over 10%, except in two compounds of Eu, whose values were 20 and 51% too high."}, "notes": ["The indices and the reflectance, at normal incidence, hold well below the gap and above the vibrations, and the polarisability is by Clausius and Mossotti's relation. A single permittivity is a mean over directions, and the single index and the reflectance follow from the mean electronic permittivity. The principal indices are listed lowest first, and the birefringence is their spread.", "Tensors have x along a and y in the plane of a and b, and a Born tensor is that of the atom at its site's listed position, with a row for each direction of the field.", "The structure's stability wasn't tested in HSE06.", "The remaining notes are on the crystal's structure and ground state.", "In our tests on five chlorides and bromides, the gap in r²SCAN with a U was up to 1.5 eV too narrow. We have tested no fluoride, whose gap may be several eV too narrow.", "r²SCAN+U can choose the wrong magnetic order, or give one to a crystal that really has none."], "caution": "The crystal's structure or ground state is in some doubt; see the notes after the results.", "values": {"electronic_permittivity": 2.49, "refractive_index": 1.58, "principal_refractive_indices": [1.578, 1.579, 1.579], "birefringence": 0.001, "reflectance_below_the_gap": 0.05, "electronic_polarisability_Å3_per_formula_unit": 11.2, "electronic_permittivity_tensor": [[2.49, 0, 0], [0, 2.49, 0], [0, 0, 2.49]], "born_charges_e": [{"site": "Ni", "mean": 2.11, "tensor": [[2.27, 0, 0], [0, 2.27, 0], [0, 0, 1.8]]}, {"site": "In", "mean": 1.72, "tensor": [[1.4, 0, 0], [0, 1.4, 0], [0, 0, 2.35]]}, {"site": "Ga", "mean": 3.12, "tensor": [[3.26, 0, 0], [0, 3.26, 0], [0, 0, 2.84]]}, {"site": "F", "mean": -1.16, "tensor": [[-1.17, -0.09, 0.22], [-0.11, -1.13, -0.43], [0.19, -0.41, -1.17]]}]}, "structure": {"cell": {"a": 5.212, "c": 6.013}, "sites": [["Ni", "1a", 0, 0, 0], ["In", "1d", "1/3", "2/3", 0.5], ["Ga", "1e", "2/3", "1/3", 0], ["F", "6l", 0.3492, 0.0475, 0.8231]], "relaxed_in": "r²SCAN+U (U = 2.4 eV on Ni)", "starting_structure": "a calculated one from the Alexandria database"}, "ground_state": {"method": "r²SCAN+U", "program": "dft", "energy_above_hull_meV_per_atom": 99, "magnetic_order": "ferromagnetic", "kind_of_order_is_decided_in_this_method": false}, "notes_on_the_results": {"notes": ["The remaining notes are on the crystal's structure and ground state.", "The lowest calculated mixture of competing phases rests on the fitted energy of Ni, with which that metal's compounds are usually off by 0.1 eV for each of its atoms, and seldom by over 0.3. Alloys and other metal-rich compounds of Ni are left out in r²SCAN+U, and one of them might lower the mixture.", "The magnetic order is undecided, since the lowest states are too close to rank with confidence.", "The gap depends on the order: in r²SCAN+U and on the same k-points, another state, with opposed spins and no net moment, has a gap that is 0.16 eV wider."]}, "run_times": {"this_property": ["HSE06 single point (9 atoms, 3×3×3 k-mesh, spin-polarised): 17 s on 16 vCPUs (Intel Xeon).", "HSE06 DFPT permittivity and Born charges with their ground state (9 atoms, 3×3×3 k-mesh, further k-points of its own for the field's response, spin-polarised): 96 s on 16 vCPUs (AMD EPYC).", "Together these used 30 vCPU-minutes."]}}